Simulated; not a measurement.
{"formula": "Li3Mg2US6", "space_group": "C2/m", "property": "electric field gradients and quadrupole couplings", "method": {"name": "r²SCAN", "program": "dft", "known_error": "In our tests on 74 crystals, none a known magnet or with a U, 83 quadrupole couplings lay typically 10% from the measured ones, but small ones can be far off, and in four salts with nearly degenerate d orbitals Fe's Mössbauer splittings were mostly 1.6 to 3 times too large."}, "notes": ["The gradients are for atoms at rest. Vzz is the tensor's principal value of largest size. A coupling is the size of eQVzz/h, for the isotope's tabulated quadrupole moment Q (Stone, IAEA, INDC(NDS)-0833, 2021). A site's number counts its element's sites in the structure's order.", "Spin–orbit coupling is left out, which can move the gradients at and beside U. In our tests it moved some heavy elements' by next to nothing, and Bi's in Bi₂Se₃ by over half.", "The gradients are those of the magnetic state, whose order, uneven filling of the orbitals or slight distortion can give a site a gradient or an asymmetry that the structure's symmetry forbids. Where it makes a site's atoms differ, the largest is given. An NQR line leaves out the hyperfine field of that order, which would split it.", "The remaining notes are on the crystal's structure and ground state.", "A partly filled 5f shell has several states in r²SCAN, and a calculation can end in one that is up to 0.1 eV per atom above the lowest, with another gap and another ranking of the magnetic orders.", "The ground state's moments on uranium are the spins alone, without the orbital moments that spin–orbit coupling brings. The real moments on uranium, and their order, may be quite different, or they may vanish.", "r²SCAN puts the filled 5f levels of uranium too high and the empty ones too low, so the real gap may be much wider than r²SCAN's.", "With spin–orbit coupling a gap in r²SCAN is usually too narrow, so it needn't be nearer the real one than the gap without.", "r²SCAN can choose the wrong magnetic order, or give one to a crystal that really has none."], "values": {"sites": {"Li1": {"Vzz_1e21_V_per_m2": 0.013, "asymmetry": 0.38, "isotope": "7Li", "quadrupole_coupling_size_MHz": 0.012, "highest_NQR_line_MHz": 0.006}, "Li2": {"Vzz_1e21_V_per_m2": -0.008, "asymmetry": 0.32, "isotope": "7Li", "quadrupole_coupling_size_MHz": 0.0078, "highest_NQR_line_MHz": 0.004}, "Mg": {"Vzz_1e21_V_per_m2": 0.081, "asymmetry": 0.46, "Vzz_axis": "along c", "isotope": "25Mg", "quadrupole_coupling_size_MHz": 0.39, "highest_NQR_line_MHz": 0.113}, "U": {"Vzz_1e21_V_per_m2": null}, "S1": {"Vzz_1e21_V_per_m2": -1.13, "asymmetry": 0.63, "isotope": "33S", "quadrupole_coupling_size_MHz": 1.89, "highest_NQR_line_MHz": 1.01}, "S2": {"Vzz_1e21_V_per_m2": -1.12, "asymmetry": 0.37, "isotope": "33S", "quadrupole_coupling_size_MHz": 1.87, "highest_NQR_line_MHz": 0.958}}}, "structure": {"cell": {"a": 6.458, "b": 11.184, "c": 6.493, "beta": 109.34}, "sites": [["Li", "2a", 0, 0, 0], ["Li", "4g", 0, 0.3348, 0], ["Mg", "4h", 0, 0.1669, 0.5], ["U", "2d", 0, 0.5, 0.5], ["S", "4i", 0.247, 0, 0.7416], ["S", "8j", 0.2474, 0.3333, 0.7436]], "relaxed_in": "r²SCAN", "starting_structure": "a calculated one from the Alexandria database"}, "ground_state": {"method": "r²SCAN", "program": "dft", "energy_above_hull_meV_per_atom": 0, "magnetic_order": "antiferromagnetic"}, "notes_on_the_results": {"notes": ["In 10²¹ V/m², Vzz comes out as +2.41 (asymmetry 0.45) at U. That isn't given as a value, since the f shell may be partly filled, and this calculation can't be relied on for which of its orbitals are filled."]}, "run_times": {"this_property": ["r²SCAN single point with electric field gradients (24 atoms, 96 k-points, spin-polarised): 37 s on 16 vCPUs (Intel Xeon)."]}}